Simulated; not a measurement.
{"formula": "NaCrVF6", "space_group": "P-31c", "property": "orbital make-up of the electronic states", "method": {"name": "r²SCAN+U (U = 1 eV on Cr and 1 eV on V), with Löwdin's projections of the states", "program": "our DFT code", "known_error": "In our tests on eleven compounds of Cr to Ni, VASP's U, which acts on other orbitals than our DFT code's, gave the d states 1 to 9 points more of the valence edge, in one made the lowest empty state another band's, and moved the d states' centre up by up to 0.4 eV and the anion's p down by up to 0.6 in the five where those were compared, while another choice of orbitals often changes a share by 10 to 60% of itself."}, "notes": ["Our DFT code projects the states on free atoms' orbitals, made orthogonal by Löwdin's method, and our own script averages over energy, so counts and shares are approximate.", "A shell's centre is the mean energy of the middle 80% of its filled states, over all its element's atoms, and its marks are the means around their 10% and 90% points. Its count includes its share of the bonds, so a formally empty shell has one too.", "What a shell has below the lowest energy that is counted, as in the 2s bands of N, O and F, is left out, so its count can be short.", "Energies are from the valence-band top, and states are counted down to −12 eV. A shell may have gaps between its marks, so its centre is a mean and needn't be a level. Weight in a distant band can pull a mark far out, and the centre too.", "The U lowers the filled states of the shell that it acts on and raises the empty ones, so these figures depend on its size.", "The shares of the highest filled and the lowest empty state are means over any states that are degenerate with them. Those within 0.3 eV can differ, since a flatter band nearby can outweigh that state.", "The rest of the states lies in shells that aren't named, such as most elements' outer s, or in no orbital, as between the atoms. Most metals' empty p shells aren't projected on, so their neighbours' counts and shares take in part of that weight.", "The remaining notes are on the crystal's structure and ground state.", "In our tests on five chlorides and bromides, the gap in r²SCAN with a U was up to 1.5 eV too narrow. We have tested no fluoride, whose gap may be several eV too narrow.", "r²SCAN+U can choose the wrong magnetic order, or give one to a crystal that really has none."], "caution": "The crystal's structure or ground state is in some doubt; see the notes after the results.", "structure": {"cell": {"a": 5.311, "c": 9.445}, "sites": [["Na", "2b", 0, 0, 0], ["Cr", "2c", "1/3", "2/3", 0.25], ["V", "2d", "2/3", "1/3", 0.25], ["F", "12i", 0.0231, 0.3685, 0.1399]], "relaxed_in": "r²SCAN+U (U = 1 eV on Cr and 1 eV on V)", "starting_structure": "a calculated one from the Alexandria database"}, "values": {"filled_shells": {"Cr 3d": {"electrons_per_atom": 3.9, "centre_eV": -4.62, "lower_mark_eV": -7.6, "upper_mark_eV": -2.8}, "V 3d": {"electrons_per_atom": 3.4, "centre_eV": -0.7, "lower_mark_eV": -6.6, "upper_mark_eV": 0.0}, "F 2p": {"electrons_per_atom": 5.6, "centre_eV": -6.31, "lower_mark_eV": -7.5, "upper_mark_eV": -5.2}}, "shares_within_0.3_eV_of_the_valence_band_top_percent": {"V 3d": 91, "F 2p": 7, "Cr 3d": 1, "the rest": 1}, "shares_within_0.3_eV_of_the_conduction_band_bottom_percent": {"Cr 3d": 72, "F 2p": 20, "V 3d": 1, "the rest": 7}, "shares_of_the_highest_filled_state_percent": {"V 3d": 92, "F 2p": 6, "the rest": 2}, "shares_of_the_lowest_empty_state_percent": {"Cr 3d": 72, "F 2p": 17, "V 3d": 3, "the rest": 7}, "other_spins_edge_below_the_valence_band_top_eV": 4.98, "other_spins_edge_above_the_conduction_band_bottom_eV": 0.88, "top_and_bottom_have_opposite_spins": false}, "ground_state": {"method": "r²SCAN+U", "program": "our DFT code", "energy_above_hull_meV_per_atom": 14, "magnetic_order": "ferromagnetic", "kind_of_order_is_decided_in_this_method": false}, "notes_on_the_results": {"notes": ["The remaining notes are on the crystal's structure and ground state.", "The crystal lies 14 meV per atom above another structure of this formula, one built by analogy with a form of NaMnCrF₆, in space group P321.", "The magnetic order is undecided, since the lowest states are too close to rank with confidence.", "The gap depends on the order: in r²SCAN+U and on the same k-points, another state, with opposed spins and no net moment, has a gap that is 0.05 eV wider."]}, "run_times": {"this_property": ["Our DFT code, r²SCAN+U single point with density of states (18 atoms, 108 k-points, 864-point k-mesh for the density of states, spin-polarised): 18 s on 16 vCPUs (AMD EPYC)."]}}